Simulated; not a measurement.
{"formula": "TlGdS2", "space_group": "R-3m", "property": "effective masses", "method": {"name": "r²SCAN+rVV10 without spin–orbit coupling or phonons, as the bare bands' conductivity masses, averaged over each edge's carriers at 300 K", "program": "The DFT code and BoltzTraP2 26.3.1", "known_error": "We have no test on magnets, whose masses depend strongly on the functional."}, "notes": ["A carrier's mass is the harmonic mean over directions.", "The distance to the next band is the least at one k-point, among the states within 0.1 eV of the edge.", "The masses are averaged over magnetic domains.", "Spin–orbit coupling on its heavy atoms can change the masses markedly.", "The moments are held in their order, which a real crystal may have lost at 300 K. Another order, even of nearly the same energy, can halve or double a heavy mass.", "The remaining notes are on the crystal's structure and ground state.", "The gap in r²SCAN+rVV10 is typically 20 to 30% too narrow, by our tests.", "With spin–orbit coupling a gap in r²SCAN+rVV10 is usually too narrow, so it needn't be nearer the real one than the gap without.", "r²SCAN+rVV10 can choose the wrong magnetic order, or give one to a crystal that really has none."], "caution": "Some of these results are doubtful; see the notes after them.", "values": {"electron_mass_mₑ": 1.4, "electron_masses_by_direction_mₑ": {"in the ab plane": 1.6, "along c": 1.0}, "electron_density_of_states_mass_mₑ": 3.2, "effective_density_of_conduction_states_at_300_K_per_cm3": 1.4e+20, "distance_to_the_next_conduction_band_of_its_spin_eV": 0.03, "hole_mass_mₑ": 0.4, "hole_masses_by_direction_mₑ": {"in the ab plane": 0.64, "along c": 0.23}, "hole_density_of_states_mass_mₑ": 0.44, "effective_density_of_valence_states_at_300_K_per_cm3": 7.3e+18, "distance_to_the_next_valence_band_of_its_spin_eV": 1.0}, "structure": {"cell": {"a": 4.039, "c": 22.327}, "sites": [["Tl", "3a", 0, 0, 0], ["Gd", "3b", 0, 0, 0.5], ["S", "6c", 0, 0, 0.2339]], "relaxed_in": "r²SCAN+rVV10", "starting_structure": "a calculated one from the Materials Project"}, "ground_state": {"method": "r²SCAN+rVV10", "program": "dft", "energy_above_hull_meV_per_atom": 0, "magnetic_order": "antiferromagnetic"}, "notes_on_the_results": {"notes": ["HSE06 puts a band edge in another valley, so the masses may differ from these.", "The magnetic cell is twice as large as the crystal's primitive cell. That folds the bands, so the next band can be the same one, brought from another wavevector.", "The remaining notes are on the crystal's structure and ground state.", "In rougher runs, whose k-points may differ, another magnetic order has nearly the lowest one's energy, and a gap in r²SCAN+rVV10 that is about 0.4 eV wider."]}, "run_times": {"this_property": ["r²SCAN+rVV10 single point with band energies, 6 runs (8 atoms, 200 k-points, spin-polarised): from 7 s (bands at 1 k-point) to 23 s (bands at 273 k-points) on 16 vCPUs (AMD EPYC), summing to 96 s.", "BoltzTraP2, band interpolation and Boltzmann transport (8 atoms, 12 bands, 574 irreducible k-points): 9 s on 4 vCPUs (Intel Xeon).", "Together these used 26 vCPU-minutes."]}}